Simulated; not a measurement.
{"formula": "ZrHSI", "space_group": "R3m", "property": "band gap", "method": {"name": "HSE06, without phonons or spin–orbit coupling, but for the values that name the coupling", "program": "dft", "known_error": "In our tests on 150 semiconductors to which it gave 1 to 4 eV, HSE06 missed the measured gap by 0.3 eV on average, and was up to about 1 eV too narrow in ionic ones."}, "notes": ["HSE06's band edges were sought on its k-mesh, at points where the ground state's bands lie at or near their edges, and where its own levels pointed to a narrower gap. So a place that symmetry doesn't fix is usually taken from those bands, and is only rough.", "The change that spin–orbit coupling makes to the gap is from HSE06 made self-consistent with it.", "In our tests on 16 gaps under 4 eV, HSE06 with the coupling was 0.2 eV narrower than measured on average, and it can be 1 eV narrower in an ionic crystal.", "Coordinates of k are in the reciprocal axes of the conventional cell."], "values": {"band_gap_eV": 2.56, "gap_type": "indirect", "valence_top_at": "near k = (0.04, 0.04, 1.5)", "conduction_bottom_at": "near k = (0.14, 0.14, 0)", "least_direct_gap_eV": 2.85, "least_direct_gap_at": "near k = (0.1, 0.1, 0)", "band_gap_with_spin_orbit_eV": 2.48, "least_direct_gap_with_spin_orbit_eV": 2.75}, "structure": {"cell": {"a": 3.646, "c": 20.593}, "sites": [["Zr", "3a", 0, 0, 0], ["H", "3a", 0, 0, 0.3416], ["S", "3a", 0, 0, 0.5928], ["I", "3a", 0, 0, 0.771]], "relaxed_in": "r²SCAN+rVV10", "starting_structure": "a calculated one from the Alexandria database"}, "ground_state": {"method": "r²SCAN+rVV10", "program": "dft", "energy_above_hull_meV_per_atom": 0, "band_gap_eV": 2.07, "band_gap_with_spin_orbit_eV": 2.01, "magnetic_order": "none"}, "run_times": {"this_property": ["HSE06 single point with band energies, 2 runs (4 atoms): 9 s (49 k-points, bands at 2 k-points) and 14 s (196 k-points, bands at 4 k-points) on 16 vCPUs.", "HSE06+SOC single point with band energies (4 atoms, 49 k-points, bands at 2 k-points): 42 s on 16 vCPUs (Intel Xeon).", "Together these used 17 vCPU-minutes."]}}